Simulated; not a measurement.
{"formula": "Th2Ni7", "space_group": "R-3m", "property": "magnetocrystalline anisotropy and orbital moments", "method": {"name": "r²SCAN with spin–orbit coupling, in the projected form, by second variation, summed by tetrahedra, without the spins' canting", "program": "dft", "known_error": "On 20 ferromagnetic metals in our tests, given their measured structures and orders, it had the measured easy direction for 16 and the anisotropy constant within a factor of two for 10, but another order can reverse its sign. r²SCAN has no unique form for spins that can tilt. On 60 random magnets with small cells, in the DFT code but with smearing, older PAW data and coarser k-meshes, the spin–orbit part in its multicollinear form, which we trust less, differed from the projected form's by a median of 21%, and had the other sign for 6."}, "notes": ["The anisotropy is for 0 K, and includes the dipolar energy. We haven't tested the orbital moments against measurements.", "An element's sites are numbered as they come in the structure."], "caution": "Some of these results are doubtful; see the notes after them.", "values": {"anisotropy_constant_MJ_per_m3": -0.085, "anisotropy_energy_meV_per_magnetic_atom": -0.02, "easy_plane_at_right_angles_to": "c", "direction_is_clear_of_the_k_point_error": false, "spin_magnetisation_T": 0.07, "orbital_moments_μB": {"spins along c": {"Th1": -0.003, "Th2": -0.007, "Ni2": 0.008, "Ni3": 0.006, "Ni4": 0.022, "Ni5": 0.005}, "spins along a": {"Th1": -0.002, "Th2": -0.008, "Ni2": 0.016, "Ni3": 0.014, "Ni4": 0.027, "Ni5": 0.003}}}, "structure": {"cell": {"a": 4.953, "c": 36.733}, "sites": [["Th", "6c", 0, 0, 0.355], ["Th", "6c", 0, 0, 0.4506], ["Ni", "3a", 0, 0, 0], ["Ni", "6c", 0, 0, 0.1122], ["Ni", "6c", 0, 0, 0.2213], ["Ni", "9d", 0.5, 0, 0.5], ["Ni", "18h", 0.1663, 0.8337, 0.7244]], "relaxed_in": "r²SCAN", "starting_structure": "a calculated one from the Materials Project"}, "ground_state": {"method": "r²SCAN", "program": "dft", "energy_above_hull_meV_per_atom": 0, "magnetic_order": "ferromagnetic", "kind_of_order_is_decided_in_this_method": false}, "notes_on_the_results": {"notes": ["Spin–orbit coupling is added to the collinear state by second variation. In r²SCAN the spin moments within atomic spheres are Th2 −0.05, Ni2 0.19, Ni3 0.18, Ni4 0.33, Ni5 0.06 μB.", "The spins come out lying in the plane at right angles to c. Along c they cost 0.0198 meV per magnetic atom more, so K = −0.085 MJ/m³, to within about 0.050 from the k-points and how they are summed. K is too near its error, so which direction is easier isn't settled.", "In meV per magnetic atom, the energy along a less that along c is made of +0.0034 from spin–orbit coupling in second variation with smearing, −0.0231 from removing the smearing and −0.0001 from the dipolar fields between the atoms (without a sample's shape). Half the change in each element's spin–orbit energy is Th +0.0131, Ni −0.0144. That splits what two elements cause together equally between them, and would add up to the first part if second order were exact. Here the shares add up to −0.0013, which is far from it, so they are at best a rough guide to which element causes the anisotropy.", "Orbital moments are means over a site's atoms, projected on orthogonalised (Löwdin) atomic orbitals, in second variation, and positive where parallel to the atom's spin.", "The anisotropy field 2|K|/M would be 3.03 T, but no field, magnetic hardness or energy product is given as a value, since K's sign isn't settled.", "The elements' parts nearly cancel, so second variation may be far off a self-consistent result.", "The dipolar part is summed over the spin density of the run without spin–orbit coupling. It leaves out each atom's field on itself, taking an atom to be all the points that lie nearest to it.", "In its projected form, r²SCAN sees the spin density only along the direction that is being tested, so a tilt of the spins away from that direction has no exchange field. Symmetry lets the spins cant when they lie along some of these directions. The projected form leaves out the energy of that canting, which can exceed the whole anisotropy, and reverse its sign.", "By the DFT code's own check, second variation's spin–orbit part may be off even in sign, through terms of higher order in the coupling or too coarse a k-mesh.", "The finest k-mesh has 1,352 points. The directions' energies are summed on it by tetrahedra, which have no smearing but converge more slowly with the k-mesh. The density, the spin and orbital moments and the elements' shares have a Gaussian smearing of 0.1 eV. The PAW data and the cutoff, of 528 eV, are the defaults of the DFT code.", "The remaining notes are on the crystal's structure and ground state.", "The magnetic order is undecided, since the lowest states are too close to rank with confidence. DFT often gives a metal weak moments that the real one lacks, so this one's may not be real."]}, "run_times": {"this_property": ["r²SCAN single point (18 atoms, 169 k-points, spin-polarised): 26 s on 8 vCPUs (Intel Xeon).", "NumPy and SciPy, dipolar sum over the spin density: 9 s on 8 vCPUs (Intel Xeon).", "r²SCAN single point with force-theorem magnetic anisotropy, continued from the converged state, 2 runs (18 atoms, 169 k-points, spin-polarised): 72 s and 4.8 min (1,352-point k-mesh for the non-self-consistent bands) on 8 vCPUs (Intel Xeon).", "Together these used 52 vCPU-minutes."]}}